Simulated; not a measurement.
{"formula": "C5H12ClNO", "space_group": "P2_1/c", "property": "orbital make-up of the electronic states", "method": {"name": "r²SCAN+rVV10, with Löwdin's projections of the states", "program": "our DFT code", "known_error": "In our tests on 61 crystals, our DFT code and VASP agreed within 0.05 eV on a centre and 1 point on a share nine times in ten, but another choice of orbitals often changes a share by 10 to 60% of itself, and typically moves a centre by 0.1 eV, or by 0.3 for an early metal's d and 0.7 for a metal's p."}, "notes": ["Our DFT code projects the states on free atoms' orbitals, made orthogonal by Löwdin's method, and our own script averages over energy, so counts and shares are approximate.", "A shell's centre is the mean energy of the middle 80% of its filled states, over all its element's atoms, and its marks are the means around their 10% and 90% points. Its count includes its share of the bonds, so a formally empty shell has one too.", "Energies are from the valence-band top, and states are counted down to −12 eV. A shell may have gaps between its marks, so its centre is a mean and needn't be a level. Weight in a distant band can pull a mark far out, and the centre too.", "The shares of the highest filled and the lowest empty state are means over any states that are degenerate with them. Those within 0.3 eV can differ, since a flatter band nearby can outweigh that state.", "The rest of the states lies in shells that aren't named, such as most elements' outer s, or in no orbital, as between the atoms.", "The remaining notes are on the crystal's structure and ground state.", "In a crystal of molecules, the gap in r²SCAN+rVV10 was typically 35 to 45% narrower than by G₀W₀ in our tests."], "caution": "Some of these results are doubtful; see the notes after them.", "structure": {"cell": {"a": 5.154, "b": 25.162, "c": 5.058, "beta": 96.11}, "sites": [["C", "4e", 0.0163, 0.085, 0.1441], ["C", "4e", 0.0541, 0.6423, 0.4214], ["C", "4e", 0.1062, 0.0775, 0.4364], ["C", "4e", 0.1766, 0.1785, 0.1711], ["C", "4e", 0.3267, 0.1169, 0.5198], ["H", "4e", 0.0581, 0.5844, 0.9473], ["H", "4e", 0.1132, 0.6475, 0.6336], ["H", "4e", 0.1231, 0.2199, 0.1308], ["H", "4e", 0.1087, 0.1844, 0.5552], ["H", "4e", 0.1642, 0.0703, 0.0232], ["H", "4e", 0.1743, 0.0368, 0.4756], ["H", "4e", 0.2198, 0.6541, 0.3161], ["H", "4e", 0.2718, 0.7416, 0.756], ["H", "4e", 0.3441, 0.1697, 0.0618], ["H", "4e", 0.3867, 0.1135, 0.7325], ["H", "4e", 0.4499, 0.7075, 0.9625], ["H", "4e", 0.4972, 0.1065, 0.4186], ["O", "4e", 0.2755, 0.7254, 0.9326], ["N", "4e", 0.2607, 0.1724, 0.4555], ["Cl", "4e", 0.266, 0.5427, 0.4516]], "relaxed_in": "r²SCAN+rVV10", "starting_structure": "a measured one from the Crystallography Open Database"}, "values": {"filled_shells": {"C 2p": {"electrons_per_atom": 2.9, "centre_eV": -4.78, "lower_mark_eV": -8.7, "upper_mark_eV": -2.2}, "H 1s": {"electrons_per_atom": 0.7, "centre_eV": -5.22, "lower_mark_eV": -10.0, "upper_mark_eV": -2.4}, "O 2p": {"electrons_per_atom": 5.0, "centre_eV": -3.44, "lower_mark_eV": -7.3, "upper_mark_eV": -1.2}, "N 2p": {"electrons_per_atom": 3.9, "centre_eV": -4.07, "lower_mark_eV": -9.5, "upper_mark_eV": -0.1}, "Cl 3p": {"electrons_per_atom": 5.2, "centre_eV": -2.29, "lower_mark_eV": -5.5, "upper_mark_eV": -1.2}}, "shares_within_0.3_eV_of_the_valence_band_top_percent": {"N 2p": 55, "C 2p": 19, "O 2p": 9, "H 1s": 6, "Cl 3p": 4, "the rest": 7}, "shares_within_0.3_eV_of_the_conduction_band_bottom_percent": {"C 2p": 38, "Cl 3p": 23, "H 1s": 10, "the rest": 29}, "shares_of_the_highest_filled_state_percent": {"N 2p": 54, "C 2p": 20, "O 2p": 9, "Cl 3p": 5, "H 1s": 5, "the rest": 6}, "shares_of_the_lowest_empty_state_percent": {"C 2p": 32, "Cl 3p": 22, "H 1s": 16, "the rest": 30}}, "ground_state": {"method": "r²SCAN+rVV10", "program": "our DFT code", "energy_above_hull_meV_per_atom": 144, "magnetic_order": "none"}, "notes_on_the_results": {"notes": ["What a shell has below the lowest energy that is counted, as in the 2s bands of N, O and F, is left out, so its count can be short. That limit may run through a band here, so the marks and centres of H 1s may depend on it.", "The remaining notes are on the crystal's structure and ground state.", "Its volume ends 8% smaller than in the measured structure from which it began. The calculation leaves out thermal and zero-point expansion.", "Another structure of this formula, a measured one (COD 7219502) in space group P2_1/c too, made of separate Cl and C₅H₁₂ON groups, lies 41 meV per atom below the crystal."]}, "run_times": {"this_property": ["Our DFT code, r²SCAN+rVV10 single point with density of states (80 atoms, 75 k-points, 363-point k-mesh for the density of states): 73 s on 16 vCPUs (AMD EPYC)."]}}